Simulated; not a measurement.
{"formula": "Zr4Nb2Ga3N3", "space_group": "C2/c", "property": "plasma frequency and Fermi velocity", "method": {"name": "r²SCAN", "program": "The DFT code and BoltzTraP2 26.3.1", "known_error": "In our tests on 28 metals, its plasma frequencies missed the measured ones by 13% in the median and were mostly too high, most of all in the magnets Fe and FeSn, at 1.7 and 2.6 times the measured."}, "notes": ["BoltzTraP2 interpolated the bands from 3383 irreducible k-points. The sums over the Fermi surface are at 300 K, without spin–orbit coupling. The plasma frequency is Drude's, unscreened. All electrons are taken to have one mean free path λ, which isn't calculated. Correlations that make electrons heavier are left out."], "structure": {"cell": {"a": 9.63, "b": 5.576, "c": 14.074, "beta": 103.16}, "sites": [["Zr", "8f", 0.1151, 0.0836, 0.0951], ["Zr", "8f", 0.2187, 0.0826, 0.4049], ["Nb", "8f", 0.0544, 0.4184, 0.9173], ["Ga", "4e", 0, 0.8734, 0.25], ["Ga", "8f", 0.1442, 0.4376, 0.2504], ["N", "4c", 0.25, 0.25, 0], ["N", "8f", 0.0859, 0.2424, 0.4999]], "relaxed_in": "r²SCAN", "starting_structure": "a calculated one from the Open Quantum Materials Database"}, "values": {"plasma_frequency_eV": 3.1, "rms_fermi_velocity_1e5_m_per_s": 3.56, "resistivity_times_mean_free_path_1e-16_ohm_m2": 20.1, "lowest_plasma_frequency_eV": 2.07, "highest_plasma_frequency_eV": 3.65, "resistivity_times_mean_free_path_along_best_axis_1e-16_ohm_m2": 15.1, "resistivity_times_mean_free_path_along_worst_axis_1e-16_ohm_m2": 39.2}, "ground_state": {"method": "r²SCAN", "program": "dft", "energy_above_hull_meV_per_atom": 124, "magnetic_order": "none"}, "notes_on_the_results": {"notes": ["The plasma frequency is 3.65 eV at 6° from a, 3.35 along b and 2.07 at 6° from the normal to the ab plane, with a root mean square of 3.10. On their own k-mesh, these sums have 0.44 states per eV and atom at the Fermi level.", "The resistivity times λ is 15.1 × 10⁻¹⁶ Ω m² at 8° from a, 17.5 along b and 39.2 at 8° from the normal to the ab plane, with a harmonic mean of 20.1."]}, "run_times": {"this_property": ["r²SCAN single point with band energies, 11 runs (24 atoms, 144 k-points): from 14 s (bands at 61 k-points) to 2.4 min (bands at 1,128 k-points) on 16 vCPUs, summing to 14 min.", "BoltzTraP2, band interpolation and Boltzmann transport, 4 runs (24 atoms, 10 bands): from 2 s (61 irreducible k-points) to 8 s (1,214 irreducible k-points) on 4 vCPUs (Intel Xeon), summing to 16 s.", "BoltzTraP2, band interpolation and Boltzmann transport (24 atoms, 10 bands, 3,383 irreducible k-points): 24 s on 32 vCPUs (AMD EPYC).", "Together these used 3.9 vCPU-hours."]}}